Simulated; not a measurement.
{"formula": "WMn2P12", "space_group": "C2/c", "property": "band gap under pressure", "method": {"name": "r²SCAN, from cells of slightly less and more volume with the shape and atoms relaxed, at 0 K", "program": "dft", "known_error": "In our tests of r²SCAN on nine mostly stiff crystals without moments, the gap's dE/d ln V was on average 1.0 eV from the measured one and its dE/dP 7 meV per GPa, though a soft crystal's error per GPa can be many times that."}, "notes": ["The slopes leave out spin–orbit coupling, which can change them."], "caution": "Some of these results are doubtful; see the notes after them.", "values": {"gap_slope_with_pressure_meV_per_GPa": 1.6, "gap_slope_with_log_volume_eV": -0.24, "least_direct_gap_slope_with_log_volume_eV": -0.72, "hydrostatic_bulk_modulus_GPa": 155}, "structure": {"cell": {"a": 15.976, "b": 5.715, "c": 10.56, "beta": 115.95}, "sites": [["W", "4e", 0, 0.1957, 0.25], ["Mn", "8f", 0.1805, 0.3091, 0.0457], ["P", "8f", 0.0332, 0.4557, 0.9261], ["P", "8f", 0.0617, 0.1403, 0.6669], ["P", "8f", 0.1162, 0.0525, 0.5037], ["P", "8f", 0.1528, 0.3248, 0.241], ["P", "8f", 0.1783, 0.3239, 0.8366], ["P", "8f", 0.2271, 0.3233, 0.5752]], "relaxed_in": "r²SCAN", "starting_structure": "a calculated one from the Materials Project"}, "ground_state": {"method": "r²SCAN", "program": "dft", "energy_above_hull_meV_per_atom": 5, "band_gap_eV": 0.12, "band_gap_with_spin_orbit_eV": 0.1, "magnetic_order": "none"}, "notes_on_the_results": {"notes": ["With 1% less and more volume (steps of 0.01 in ln V), and the shape and atoms relaxed, the pressure changes by +1.58 and −1.51 GPa, which is a bulk modulus of 155 GPa. Each 1% of volume changes a by 0.35%, b by 0.31% and c by 0.35%, and the angles too.", "The r²SCAN gap changes by +2 meV when squeezed and by −3 meV when stretched, so dE/d ln V is −0.24 eV and dE/dP is 1.6 meV per GPa.", "The least direct gap changes by +7 meV when squeezed and by −7 meV when stretched, so its dE/d ln V is −0.72 eV and its dE/dP is 4.7 meV per GPa.", "A slope of under 1 eV in the volume is within the method's error, so even its sign is unsure.", "The remaining notes are on the crystal's structure and ground state.", "In r²SCAN, a gap as narrow as this crystal's is often half the real one, or less."]}, "run_times": {"this_property": ["r²SCAN relaxation in a fixed cell, 7 runs (30 atoms, 108 k-points): from 17 s (1 step) to 49 s (5 steps) on 16 vCPUs (AMD EPYC), summing to 3.9 min.", "r²SCAN single point with band energies, 3 runs (30 atoms, 60 k-points, bands at 104 k-points): 15 to 29 s each on 16 vCPUs (AMD EPYC), summing to 70 s.", "Together these used 81 vCPU-minutes."]}}